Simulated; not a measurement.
{"formula": "GeSi", "crystal": "ordered SiGe", "space_group": "F-43m", "property": "how much a point defect lowers the lattice thermal conductivity", "of": {"defect": "S on Ge's site", "site": "4a (0, 0, 0)", "charge": 0, "unpaired_electrons": 0, "guest's_distance_from_that_site_in_r²SCAN_Å": 0.0, "masses_amu": {"S": 32.1, "Ge": 72.6}, "1e20_per_cm3_as_percent_of_the_atoms": 0.21}, "series": ["Defects on Ge's site in ordered SiGe, at a charge of 0, as scatterers of heat", "S on Ge's site in ordered SiGe, at each charge, as a scatterer of heat", "S on Ge's site in different crystals, at a charge of 0, as a scatterer of heat"], "method": {"programs": "VASP 6.6.1 for the forces, phono3py 4.13 for three-phonon scattering and the Boltzmann equation, FourPhonon 1.3 for four-phonon scattering, and our own scripts for the sum over the three lowest branches, isotope scattering (by Tamura's formula), relaxations, force constants and T-matrix", "steps": ["The defect's spin and starting structure were taken from a separate search of ours in VASP, among several structures. By that search's energies in r²SCAN, set against HSE06's band edges, this is its stable charge for Fermi levels from 0.74 to 1.09 eV above the valence-band top, in a gap of 1.09 eV.", "It was relaxed in r²SCAN in supercells of 64 and 216 sites, and from r²SCAN's structure in HSE06 and in PBEsol in 64, each at that method's own lattice constants. Since one k-point can distort a defect in the small supercell, r²SCAN relaxed it there with 4 symmetric ones, and the force that one alone then leaves was taken out of the other two methods' relaxations. Its distances and stretching constants are given for the large supercell in r²SCAN, and for the small one in the other two.", "In each of those, force constants were calculated for the guest and its first neighbours, and for any far-moved or spin-bearing atoms and their neighbours, by moves of ±0.02 Å, with symmetry used for equivalent atoms. In r²SCAN's small supercell that was done for the nearest 17 atoms, out to about the second neighbours, and every method takes the outer ones' part from there. HSE06 and PBEsol take the change from the small supercell to the large one from r²SCAN. Further out, to about 11 Å, the change in the force constants comes from the defect's strain and the pure crystal's third-order constants.", "Each phonon's rate of scattering is the T-matrix's, which holds to all orders for one defect in an endless crystal (after Mingo and others, 2010). It's averaged over the defect's orientations, multiplied by the concentration, and added to the phonon's other rates. A rate that is given for a frequency is a weighted mean over the phonons within about 12% of it, each scaled to it as the fourth power (or within about 20% and as the square, for the pure crystal's). So near a sharp resonance it can be far from the rate at that very frequency. Mass and bonds interfere, so their separate parts don't add up to the whole. A resonance here is a frequency at which one scattering channel's phase shift rises through an odd multiple of π/2, where that channel scatters as strongly as it can. It may be sharp or very broad, and is counted only if the shift goes on by at least 0.1π before it falls back. The shifts are found with the crystal's spectrum smoothed over about 0.2% of its highest frequency, so a resonance that needs a sharper feature of that spectrum, such as a flat band's edge, isn't counted. In 200 tests on coarser grids of frequencies and wavevectors, 96% gave the same result within 3%. In the others the lowest resonance moved by up to 60%, or was found on only one grid.", "The pure crystal was relaxed in each method, at 0 K and with no thermal expansion. HSE06's was relaxed in r²SCAN with the hybrid's change in the forces and stress added, as found in a supercell of 64 atoms.", "Its harmonic force constants come from moving each atom by ±0.02 Å, in r²SCAN in a supercell of 216 atoms. HSE06's and PBEsol's are those, plus the method's own difference from r²SCAN in 64 atoms. Each supercell has one k-point, away from Γ, and a cutoff of 420 eV. The host's Ge has its d shell in the PAW core. The dipoles' long-range part has VASP's Born charges in PBEsol, and the electronic permittivity in r²SCAN from our DFT code.", "Its third- and fourth-order constants were fitted to the forces in small, randomly shaken supercells, in r²SCAN and in PBEsol. HSE06 has no fit of its own. It takes r²SCAN's, with the third order multiplied by 1.01, the ratio of the two methods' cubic forces in one shaken supercell.", "The conductivity is the lattice's alone, with three-phonon, four-phonon and natural isotope scattering, and is a mean over directions unless one is named. Relaxation times were summed over a mesh of 29,791 wavevectors, except in the three lowest branches, which our own script summed over 6,000 distinct ones that crowd towards Γ. There the three- and four-phonon rates are interpolated, with the three-phonon ones near Γ calculated on meshes two and four times as fine. For longer waves than were calculated, both are taken to fall as the square of the frequency. What the full solution of the Boltzmann equation adds to the relaxation times' result was taken from a mesh of 9,261 wavevectors, and the tunnelling between branches was added."], "known_error": "This method missed our pass mark against measurements at 300 K. For 11 impurities that give few free carriers, r²SCAN's added thermal resistivity is typically off by a factor of 1.6, either way, where the mark was 1.5. The worst three are off by 2.5 to 3, and the conductivity itself typically by 22%. Of 21 pairs of their samples that differ clearly, 15 are in the right order. A twelfth impurity gave no result. The change in the force constants is cut off beyond the nearest atoms, in every method alike. Against r²SCAN's own forces for a frozen sound wave, on ten dopants, that put the bonds' part of the scattering off by about 10% in the middle of the acoustic band, and by a typical factor of 1.5 (2.7 at worst) at the lowest frequencies tested, either way. Against published calculations of 12 defects, r²SCAN's added resistivity is within 40% for nine. For three shallow dopants it's about two to four times smaller than theirs, which we haven't explained."}, "results": {"r²SCAN": {"mean_conductivity_at_300_K_W_per_m_K": {"pure": 128, "1e17 per cm³": 124, "1e18 per cm³": 106, "1e19 per cm³": 68.4, "1e20 per cm³": 28.9, "1e21 per cm³": 8.7}, "defects_per_cm3_that_lower_it_by": {"a tenth": 4.2e+17, "half": 1.3e+19}, "with_1e20_defects_per_cm3": {"fall_at_300_K_percent": 77, "added_thermal_resistivity_at_300_K_m_K_per_kW": 27, "conductivity_at_300_K_with_part_of_the_scattering_W_per_m_K": {"the change of mass alone": 96.8, "the change of the bonds alone": 26.9}, "other_conductivities_W_per_m_K": {"at 200 K": {"pure": 194, "with_defects": 37.6}, "at 400 K": {"pure": 95.0, "with_defects": 24.4}, "at 600 K": {"pure": 61.1, "with_defects": 19.0}, "with boundaries that limit free paths to 20 nm, at 300 K": {"pure": 10.5, "with_defects": 7.03}, "with boundaries that limit free paths to 100 nm, at 300 K": {"pure": 29.5, "with_defects": 12.3}, "with boundaries that limit free paths to 1000 nm, at 300 K": {"pure": 73.1, "with_defects": 17.1}}, "below_which_half_of_the_heat_is_carried_by_relaxation_times_at_300_K": {"frequency_THz": {"pure": 2.1}, "free_path_nm": {"pure": 780}}, "mean_scattering_rates_of_phonons_at_300_K_per_ns": {"0.5 THz": {"by_the_defects": 0.4, "by_their_mass_alone": 0.003, "by_their_bonds_alone": 0.4, "in_the_pure_crystal": 0.74}, "1 THz": {"by_the_defects": 9.4, "by_their_mass_alone": 0.048, "by_their_bonds_alone": 9.7, "in_the_pure_crystal": 1.9}, "1.5 THz": {"by_the_defects": 110, "by_their_mass_alone": 0.26, "by_their_bonds_alone": 120, "in_the_pure_crystal": 2.6}, "2 THz": {"by_the_defects": 360, "by_their_mass_alone": 0.93, "by_their_bonds_alone": 360, "in_the_pure_crystal": 4.0}, "3 THz": {"by_the_defects": 94, "by_their_mass_alone": 9.3, "by_their_bonds_alone": 100, "in_the_pure_crystal": 22}, "4 THz": {"by_the_defects": 79, "by_their_mass_alone": 36, "by_their_bonds_alone": 110, "in_the_pure_crystal": 33}}}, "lowest_resonance": {"frequency_THz": 2.0}, "the_guest's_neighbours": [{"to": "4 Si", "distance_Å": 2.49, "stretching_constant_eV_per_Å2": 0.3}], "Ge's_neighbours_in_the_pure_crystal": [{"to": "4 Si", "distance_Å": 2.4, "stretching_constant_eV_per_Å2": 7.3}], "principal_stiffnesses_against_moving_that_atom_alone_eV_per_Å2": {"S": [3.7, 3.7, 3.7], "Ge in the pure crystal": [12.7, 12.7, 12.7]}}, "HSE06": {"mean_conductivity_at_300_K_W_per_m_K": {"pure": 133, "1e17 per cm³": 129, "1e18 per cm³": 110, "1e19 per cm³": 71.2, "1e20 per cm³": 30.1, "1e21 per cm³": 8.94}, "defects_per_cm3_that_lower_it_by": {"a tenth": 4.2e+17, "half": 1.3e+19}, "with_1e20_defects_per_cm3": {"fall_at_300_K_percent": 77, "added_thermal_resistivity_at_300_K_m_K_per_kW": 26, "conductivity_at_300_K_with_part_of_the_scattering_W_per_m_K": {"the change of mass alone": 101, "the change of the bonds alone": 28.2}, "other_conductivities_W_per_m_K": {"at 200 K": {"pure": 203, "with_defects": 39.1}, "at 400 K": {"pure": 99.5, "with_defects": 25.4}, "at 600 K": {"pure": 64.4, "with_defects": 19.9}, "with boundaries that limit free paths to 20 nm, at 300 K": {"pure": 10.7, "with_defects": 7.18}, "with boundaries that limit free paths to 100 nm, at 300 K": {"pure": 30.5, "with_defects": 12.6}, "with boundaries that limit free paths to 1000 nm, at 300 K": {"pure": 75.5, "with_defects": 17.4}}, "below_which_half_of_the_heat_is_carried_by_relaxation_times_at_300_K": {"frequency_THz": {"pure": 2.2}, "free_path_nm": {"pure": 810}}, "mean_scattering_rates_of_phonons_at_300_K_per_ns": {"0.5 THz": {"by_the_defects": 0.43, "by_their_mass_alone": 0.0029, "by_their_bonds_alone": 0.43, "in_the_pure_crystal": 0.68}, "1 THz": {"by_the_defects": 10, "by_their_mass_alone": 0.047, "by_their_bonds_alone": 11, "in_the_pure_crystal": 1.9}, "1.5 THz": {"by_the_defects": 120, "by_their_mass_alone": 0.25, "by_their_bonds_alone": 140, "in_the_pure_crystal": 2.6}, "2 THz": {"by_the_defects": 380, "by_their_mass_alone": 0.9, "by_their_bonds_alone": 380, "in_the_pure_crystal": 3.8}, "3 THz": {"by_the_defects": 97, "by_their_mass_alone": 9.1, "by_their_bonds_alone": 99, "in_the_pure_crystal": 22}, "4 THz": {"by_the_defects": 80, "by_their_mass_alone": 35, "by_their_bonds_alone": 100, "in_the_pure_crystal": 30}}}, "lowest_resonance": {"frequency_THz": 2.0}, "the_guest's_neighbours": [{"to": "4 Si", "distance_Å": 2.46, "stretching_constant_eV_per_Å2": 0.6}], "Ge's_neighbours_in_the_pure_crystal": [{"to": "4 Si", "distance_Å": 2.4, "stretching_constant_eV_per_Å2": 7.7}], "principal_stiffnesses_against_moving_that_atom_alone_eV_per_Å2": {"S": [4.0, 4.0, 4.0], "Ge in the pure crystal": [13.1, 13.1, 13.1]}}, "PBEsol": {"mean_conductivity_at_300_K_W_per_m_K": {"pure": 107, "1e17 per cm³": 106, "1e18 per cm³": 95.7, "1e19 per cm³": 67.5, "1e20 per cm³": 32.0, "1e21 per cm³": 10.6}, "defects_per_cm3_that_lower_it_by": {"a tenth": 9e+17, "half": 2.4e+19}, "with_1e20_defects_per_cm3": {"fall_at_300_K_percent": 70, "added_thermal_resistivity_at_300_K_m_K_per_kW": 22, "conductivity_at_300_K_with_part_of_the_scattering_W_per_m_K": {"the change of mass alone": 83.8, "the change of the bonds alone": 30.1}, "other_conductivities_W_per_m_K": {"at 200 K": {"pure": 168, "with_defects": 42.8}, "at 400 K": {"pure": 77.5, "with_defects": 26.2}, "at 600 K": {"pure": 48.1, "with_defects": 19.7}, "with boundaries that limit free paths to 20 nm, at 300 K": {"pure": 9.7, "with_defects": 6.91}, "with boundaries that limit free paths to 100 nm, at 300 K": {"pure": 26.1, "with_defects": 12.6}, "with boundaries that limit free paths to 1000 nm, at 300 K": {"pure": 61.0, "with_defects": 18.5}}, "below_which_half_of_the_heat_is_carried_by_relaxation_times_at_300_K": {"frequency_THz": {"pure": 1.9}, "free_path_nm": {"pure": 840}}, "mean_scattering_rates_of_phonons_at_300_K_per_ns": {"0.5 THz": {"by_the_defects": 0.25, "by_their_mass_alone": 0.0037, "by_their_bonds_alone": 0.24, "in_the_pure_crystal": 0.9}, "1 THz": {"by_the_defects": 5.2, "by_their_mass_alone": 0.061, "by_their_bonds_alone": 5.2, "in_the_pure_crystal": 2.1}, "1.5 THz": {"by_the_defects": 52, "by_their_mass_alone": 0.33, "by_their_bonds_alone": 53, "in_the_pure_crystal": 2.7}, "2 THz": {"by_the_defects": 230, "by_their_mass_alone": 1.4, "by_their_bonds_alone": 230, "in_the_pure_crystal": 7.5}, "3 THz": {"by_the_defects": 68, "by_their_mass_alone": 18, "by_their_bonds_alone": 64, "in_the_pure_crystal": 34}, "4 THz": {"by_the_defects": 57, "by_their_mass_alone": 42, "by_their_bonds_alone": 75, "in_the_pure_crystal": 35}}}, "lowest_resonance": "none up to 4.5 THz, below which over 90% of the pure crystal's heat is carried", "the_guest's_neighbours": [{"to": "4 Si", "distance_Å": 2.46, "stretching_constant_eV_per_Å2": 1.0}], "Ge's_neighbours_in_the_pure_crystal": [{"to": "4 Si", "distance_Å": 2.41, "stretching_constant_eV_per_Å2": 7.2}], "principal_stiffnesses_against_moving_that_atom_alone_eV_per_Å2": {"S": [4.0, 4.0, 4.0], "Ge in the pure crystal": [12.0, 12.0, 12.0]}}}, "agreement": "At 300 K, 1e20 of these defects per cm³ lower the mean conductivity by 77% in r²SCAN, 77% in HSE06 and 70% in PBEsol. So the methods roughly agree on the added resistivity, whose largest value is 1.22 times the smallest. Beside that of the Ge that it replaces, the guest's mean stiffness is 71% lower in r²SCAN, 69% lower in HSE06 and 66% lower in PBEsol. In every method the change of the bonds alone scatters more than that of mass. The lowest resonance is at 2.0 THz in r²SCAN and 2.0 THz in HSE06, but PBEsol has none in the range that was searched.", "structure": {"host": {"cell_in_Å": {"r²SCAN": {"a": 5.553}, "HSE06": {"a": 5.546}, "PBEsol": {"a": 5.56}}, "sites_in_r²SCAN": [["Ge", "4a", 0.0, 0.0, 0.0], ["Si", "4c", 0.25, 0.25, 0.25]], "starting_structure": "a calculated one from the Materials Project"}, "the_guest's_place_in_r²SCAN_as_fractions_of_the_cell": [0.0, 0.0, 0.0], "nearby_atoms_in_r²SCAN_in_Å_from_the_guest_with_x_along_a_and_y_in_the_plane_of_a_and_b": [["S", 0.0, 0.0, 0.0], ["Si", 1.43, 1.43, 1.44], ["Si", -1.44, -1.44, 1.44], ["Si", -1.44, 1.43, -1.43], ["Si", 1.43, -1.44, -1.43], ["Ge", 2.78, 2.78, -0.01], ["Ge", -2.78, -2.78, -0.01], ["Ge", -2.78, -0.01, -2.78], ["Ge", 0.01, 2.78, -2.78], ["Ge", 2.78, -0.01, 2.78], ["Ge", 0.01, -2.78, 2.78], ["Ge", 2.78, -2.78, 0.01], ["Ge", -0.01, -2.78, -2.78], ["Ge", 2.78, 0.01, -2.78], ["Ge", -2.78, 2.78, 0.01], ["Ge", -2.78, 0.01, 2.78], ["Ge", -0.01, 2.78, 2.78]]}, "notes": {"on all the methods": ["These values are for this defect alone, spread at random, with no clusters or precipitates. The higher concentrations may be far more than the crystal can dissolve.", "Spin–orbit coupling is left out.", "In r²SCAN, the added resistivity at 1e20 per cm³ changes by 2% without the finest mesh of wavevectors, by relaxation times, and by 6.3% if the second neighbours' own force constants come from the strain alone.", "The real material's atoms are disordered, which scatters phonons strongly. This ordered model conducts much better, so a defect lowers its conductivity by a larger share.", "The pure crystal's own force constants and scattering rates were calculated once beforehand, in 105 core-hours, which the runs below leave out."], "on r²SCAN": ["Its highest filled level lies only 0.37 eV below the lowest empty one of that spin. The force constants are sensitive to that gap, and phonons may also scatter by exciting the electrons, which is left out.", "Left free, it lost some of the symmetry of r²SCAN's structure in the small supercell, but gained only 20 meV by that. The single k-point lacks that symmetry too and is the likely cause, so it was relaxed again with the symmetry held, and that is the structure used."], "on HSE06": ["Force constants that should be equal differ from their mean by up to 0.74 eV/Å², or 5.6% of a host atom's stiffness, so they are rough.", "Left free, it lost some of the symmetry of r²SCAN's structure in the small supercell, but gained under 1 meV by that. The single k-point lacks that symmetry too and is the likely cause, so it was relaxed again with the symmetry held, and that is the structure used."], "on PBEsol": ["Force constants that should be equal differ from their mean by up to 0.65 eV/Å², or 5.4% of a host atom's stiffness, so they are rough.", "Left free, it lost some of the symmetry of r²SCAN's structure in the small supercell, but gained only 2 meV by that. The single k-point lacks that symmetry too and is the likely cause, so it was relaxed again with the symmetry held, and that is the structure used."]}, "run_times": ["r²SCAN relaxation in VASP, 4 runs (64 to 216 atoms): 378 to 1,952 s each on 32 vCPUs (AMD EPYC, Intel Xeon).", "r²SCAN relaxation in VASP (64 atoms): 73 s on 16 vCPUs (AMD EPYC).", "r²SCAN force constants in VASP, 3 runs (64 atoms): 256 to 2,746 s each on 16 vCPUs (AMD EPYC).", "the change in the force constants, and the supercell's stability, 8 runs: 1 to 2 s each on 4 vCPUs (AMD EPYC, Intel Xeon).", "r²SCAN force constants in VASP, 5 runs (216 atoms): 814 to 1,717 s each on 32 vCPUs (AMD EPYC, Intel Xeon).", "the T-matrix, and the Boltzmann equation in phono3py, 3 runs: 332 to 429 s each on 16 vCPUs (AMD EPYC).", "the scattering's phase shifts, for any resonances, 3 runs: 80 to 100 s each on 16 vCPUs (AMD EPYC, Intel Xeon).", "HSE06 relaxation in VASP, 2 runs (64 atoms): 700 to 747 s each on 16 vCPUs (AMD EPYC).", "HSE06 force constants in VASP, 2 runs (64 atoms): 1,179 to 1,255 s each on 16 vCPUs (AMD EPYC).", "PBEsol relaxation in VASP, 2 runs (64 atoms): 75 to 83 s each on 16 vCPUs (AMD EPYC).", "PBEsol force constants in VASP, 2 runs (64 atoms): 166 to 242 s each on 16 vCPUs (AMD EPYC, Intel Xeon)."]}